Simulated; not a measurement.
{"material": "amorphous Nb₀.₆Hf₀.₄O₁.₉₇N₀.₂₂ on GaN", "family": "amorphous insulators on GaN and silicon carbide", "design": {"channel": "GaN", "host": "Nb", "guest": "Hf", "share": 0.4, "nitrogen": 0.1}, "what": "one periodic stack of partly crystallised Nb₀.₆Hf₀.₄O₁.₉₇N₀.₂₂ and GaN(0001), with two interfaces", "formula": "Ga120Hf13Nb20H18N128O73", "method": "Quenched from the melt with the learned potential PET-MAD, and partly relaxed in r²SCAN with the channel's inner planes held. The barriers use this stack's line-up, HSE06 edges for the channel, and dielectric-dependent PBE0 edges for the vibrating glass. The channel is two mirrored halves, whose backs are capped with hydrogen and face each other across a gap.", "check_against_measurements": {"summary": "Barriers for holes were compared with 18 photoemission values from three groups, mostly of simple oxides on GaN. A change of insulator within one group's values was 0.63 eV off, against 1.03 eV for predicting no change, but among the metal oxides alone it was hardly better than predicting no change. Barriers for electrons failed the same check (1.6 eV off, no better than no change), and oxynitrides, the interface's own dipole and the other properties are unchecked.", "properties": {"barrier for holes": {"bar": "missed, with an error in a change of 0.63 eV, where 0.5 was allowed and predicting no change gives 1.03", "least_change_taken_as_resolved": "0.65 eV"}}, "failed": {"barrier for electrons": "an error in a change of 1.63 eV, against a bar of 0.50 and 1.60 for predicting no change"}}, "known_limit": "Against 12 measured cases on GaN and SiC, ten of this method's conduction edges were within about 0.8 eV, as often high as low. MgO's was about 3 eV too low, and that of an oxide of Al and Ti 1.5 eV too high. So a change in the barrier for electrons between insulators was no better than predicting none.", "caveats": ["By our own rule, a cell is partly crystallised if its cations' strongest Bragg peak is over half a perfect crystal's. Glassy ones have 0.15 to 0.4 of it, and some lie between.", "The hybrid's gaps of these glasses can miss those of real films by about 2 eV either way. Silica's is 9.9 eV against a measured 8.9 (Afanas'ev and Stesmans, 2000), and MgO's barriers on GaN are 2.3 eV for holes and 0.1 for electrons, against a measured 1.2 and 2.8 (Supardan and colleagues, 2019)."], "quench_ps": 13.8, "partly_crystallised": true, "strongest_bragg_peak_of_the_cations": 0.505, "barriers_ev": {"electrons": 0.411, "holes": 0.743}, "r2scan_gap_at_one_k_point_ev": 1.59, "largest_force_left_ev_angstrom": 0.139, "structure_from_learned_potential": {"lattice_angstrom": [[9.567, 5.524, 0.0], [-9.567, 5.524, 0.0], [0.0, 0.0, 48.764]], "sites_fractional": [["Ga", 0.9992, 0.5, 0.5773], ["Ga", 0.163, 0.8332, 0.5746], ["Ga", 0.9956, 0.9969, 0.5744], ["Ga", 0.162, 0.3304, 0.5746], ["Ga", 0.3248, 0.6652, 0.5729], ["Ga", 0.3305, 0.1678, 0.5756], ["Ga", 0.4955, 0.4996, 0.5744], ["Ga", 0.6612, 0.8333, 0.573], ["Ga", 0.4962, 0.998, 0.5753], ["Ga", 0.6616, 0.3334, 0.574], ["Ga", 0.8301, 0.6662, 0.5745], ["Ga", 0.8296, 0.1639, 0.5764], ["N", 0.1589, 0.666, 0.5613], ["N", 0.3318, 0.0011, 0.5627], ["N", 0.163, 0.1636, 0.5619], ["N", 0.3275, 0.4981, 0.562], ["N", 0.494, 0.8326, 0.5611], ["N", 0.4955, 0.3322, 0.5614], ["N", 0.6626, 0.6663, 0.5619], ["N", 0.8313, 0.0003, 0.5619], ["N", 0.6635, 0.1651, 0.5628], ["N", 0.8315, 0.498, 0.5628], ["N", 0.9975, 0.8336, 0.5613], ["N", 0.9948, 0.331, 0.563], ["Ga", 0.1649, 0.6664, 0.5218], ["Ga", 0.3333, 0.0003, 0.5224], ["Ga", 0.1665, 0.1661, 0.5221], ["Ga", 0.3326, 0.4994, 0.5219], ["Ga", 0.4992, 0.8337, 0.5215], ["Ga", 0.4992, 0.3327, 0.5218], ["Ga", 0.6664, 0.6664, 0.5219], ["Ga", 0.8337, 0.0008, 0.5219], ["Ga", 0.6665, 0.1661, 0.5224], ["Ga", 0.8339, 0.4998, 0.5225], ["Ga", 0.0, 0.8337, 0.5218], ["Ga", 0.999, 0.3332, 0.5227], ["N", 0.0, 0.5, 0.509], ["N", 0.1667, 0.8333, 0.509], ["N", 0.0, 0.0, 0.509], ["N", 0.1667, 0.3333, 0.509], ["N", 0.3333, 0.6667, 0.509], ["N", 0.3333, 0.1667, 0.509], ["N", 0.5, 0.5, 0.509], ["N", 0.6667, 0.8333, 0.509], ["N", 0.5, 0.0, 0.509], ["N", 0.6667, 0.3333, 0.509], ["N", 0.8333, 0.6667, 0.509], ["N", 0.8333, 0.1667, 0.509], ["Ga", 0.0, 0.5, 0.4689], ["Ga", 0.1667, 0.8333, 0.4689], ["Ga", 0.0, 0.0, 0.4689], ["Ga", 0.1667, 0.3333, 0.4689], ["Ga", 0.3333, 0.6667, 0.4689], ["Ga", 0.3333, 0.1667, 0.4689], ["Ga", 0.5, 0.5, 0.4689], ["Ga", 0.6667, 0.8333, 0.4689], ["Ga", 0.5, 0.0, 0.4689], ["Ga", 0.6667, 0.3333, 0.4689], ["Ga", 0.8333, 0.6667, 0.4689], ["Ga", 0.8333, 0.1667, 0.4689], ["N", 0.1667, 0.6667, 0.4557], ["N", 0.3333, 1.0, 0.4557], ["N", 0.1667, 0.1667, 0.4557], ["N", 0.3333, 0.5, 0.4557], ["N", 0.5, 0.8333, 0.4557], ["N", 0.5, 0.3333, 0.4557], ["N", 0.6667, 0.6667, 0.4557], ["N", 0.8333, 1.0, 0.4557], ["N", 0.6667, 0.1667, 0.4557], ["N", 0.8333, 0.5, 0.4557], ["N", 0.0, 0.8333, 0.4557], ["N", 1.0, 0.3333, 0.4557], ["Ga", 0.1667, 0.6667, 0.4156], ["Ga", 0.3333, 1.0, 0.4156], ["Ga", 0.1667, 0.1667, 0.4156], ["Ga", 0.3333, 0.5, 0.4156], ["Ga", 0.5, 0.8333, 0.4156], ["Ga", 0.5, 0.3333, 0.4156], ["Ga", 0.6667, 0.6667, 0.4156], ["Ga", 0.8333, 1.0, 0.4156], ["Ga", 0.6667, 0.1667, 0.4156], ["Ga", 0.8333, 0.5, 0.4156], ["Ga", 0.0, 0.8333, 0.4156], ["Ga", 1.0, 0.3333, 0.4156], ["N", 0.0, 0.5, 0.4025], ["N", 0.1667, 0.8333, 0.4025], ["N", 0.0, 0.0, 0.4025], ["N", 0.1667, 0.3333, 0.4025], ["N", 0.3333, 0.6667, 0.4025], ["N", 0.3333, 0.1667, 0.4025], ["N", 0.5, 0.5, 0.4025], ["N", 0.6667, 0.8333, 0.4025], ["N", 0.5, 0.0, 0.4025], ["N", 0.6667, 0.3333, 0.4025], ["N", 0.8333, 0.6667, 0.4025], ["N", 0.8333, 0.1667, 0.4025], ["Ga", 0.0, 0.5, 0.3623], ["Ga", 0.1667, 0.8333, 0.3623], ["Ga", 0.0, 0.0, 0.3623], ["Ga", 0.1667, 0.3333, 0.3623], ["Ga", 0.3333, 0.6667, 0.3623], ["Ga", 0.3333, 0.1667, 0.3623], ["Ga", 0.5, 0.5, 0.3623], ["Ga", 0.6667, 0.8333, 0.3623], ["Ga", 0.5, 0.0, 0.3623], ["Ga", 0.6667, 0.3333, 0.3623], ["Ga", 0.8333, 0.6667, 0.3623], ["Ga", 0.8333, 0.1667, 0.3623], ["N", 0.1667, 0.6667, 0.3492], ["N", 0.3333, 1.0, 0.3492], ["N", 0.1667, 0.1667, 0.3492], ["N", 0.3333, 0.5, 0.3492], ["N", 0.5, 0.8333, 0.3492], ["N", 0.5, 0.3333, 0.3492], ["N", 0.6667, 0.6667, 0.3492], ["N", 0.8333, 1.0, 0.3492], ["N", 0.6667, 0.1667, 0.3492], ["N", 0.8333, 0.5, 0.3492], ["N", 0.0, 0.8333, 0.3492], ["N", 1.0, 0.3333, 0.3492], ["H", 0.3333, 1.0, 0.3283], ["H", 0.1667, 0.1667, 0.3283], ["H", 0.3333, 0.5, 0.3283], ["H", 0.5, 0.8333, 0.3283], ["H", 0.6667, 0.6667, 0.3283], ["H", 0.6667, 0.1667, 0.3283], ["H", 0.8333, 0.5, 0.3283], ["H", 0.0, 0.8333, 0.3283], ["H", 1.0, 0.3333, 0.3283], ["Ga", 0.9992, 0.4998, 0.0005], ["Ga", 0.1627, 0.8309, 0.0016], ["Ga", 0.9964, 0.9998, 0.0002], ["Ga", 0.1669, 0.3355, 0.0019], ["Ga", 0.3362, 0.6691, 0.9979], ["Ga", 0.3328, 0.1678, 0.9997], ["Ga", 0.5019, 0.5011, 0.9998], ["Ga", 0.6644, 0.8296, 0.9977], ["Ga", 0.4972, 0.0004, 0.001], ["Ga", 0.6669, 0.3339, 0.9995], ["Ga", 0.8332, 0.6674, 0.0006], ["Ga", 0.8319, 0.1653, 0.0009], ["N", 0.1677, 0.6646, 0.013], ["N", 0.3297, 0.0007, 0.0135], ["N", 0.1652, 0.1655, 0.0129], ["N", 0.3359, 0.504, 0.0129], ["N", 0.5013, 0.8353, 0.0126], ["N", 0.4996, 0.3331, 0.0131], ["N", 0.6653, 0.667, 0.0135], ["N", 0.8286, 0.9973, 0.013], ["N", 0.6644, 0.1664, 0.0133], ["N", 0.8329, 0.4995, 0.0137], ["N", 0.9988, 0.8348, 0.0134], ["N", 0.9993, 0.3326, 0.0137], ["Ga", 0.1673, 0.6659, 0.053], ["Ga", 0.3331, 0.0005, 0.0534], ["Ga", 0.1666, 0.166, 0.0531], ["Ga", 0.3347, 0.5017, 0.053], ["Ga", 0.5007, 0.8332, 0.0526], ["Ga", 0.5003, 0.3336, 0.053], ["Ga", 0.6664, 0.667, 0.053], ["Ga", 0.8319, 0.9989, 0.0529], ["Ga", 0.6663, 0.1669, 0.0532], ["Ga", 0.8331, 0.4998, 0.0533], ["Ga", 0.9996, 0.8334, 0.0534], ["Ga", 0.9998, 0.3333, 0.0535], ["N", 0.0, 0.5, 0.0664], ["N", 0.1667, 0.8333, 0.0664], ["N", 0.0, 0.0, 0.0664], ["N", 0.1667, 0.3333, 0.0664], ["N", 0.3333, 0.6667, 0.0664], ["N", 0.3333, 0.1667, 0.0664], ["N", 0.5, 0.5, 0.0664], ["N", 0.6667, 0.8333, 0.0664], ["N", 0.5, 0.0, 0.0664], ["N", 0.6667, 0.3333, 0.0664], ["N", 0.8333, 0.6667, 0.0664], ["N", 0.8333, 0.1667, 0.0664], ["Ga", 0.0, 0.5, 0.1065], ["Ga", 0.1667, 0.8333, 0.1065], ["Ga", 0.0, 0.0, 0.1065], ["Ga", 0.1667, 0.3333, 0.1065], ["Ga", 0.3333, 0.6667, 0.1065], ["Ga", 0.3333, 0.1667, 0.1065], ["Ga", 0.5, 0.5, 0.1065], ["Ga", 0.6667, 0.8333, 0.1065], ["Ga", 0.5, 0.0, 0.1065], ["Ga", 0.6667, 0.3333, 0.1065], ["Ga", 0.8333, 0.6667, 0.1065], ["Ga", 0.8333, 0.1667, 0.1065], ["N", 0.1667, 0.6667, 0.1196], ["N", 0.3333, 1.0, 0.1196], ["N", 0.1667, 0.1667, 0.1196], ["N", 0.3333, 0.5, 0.1196], ["N", 0.5, 0.8333, 0.1196], ["N", 0.5, 0.3333, 0.1196], ["N", 0.6667, 0.6667, 0.1196], ["N", 0.8333, 1.0, 0.1196], ["N", 0.6667, 0.1667, 0.1196], ["N", 0.8333, 0.5, 0.1196], ["N", 0.0, 0.8333, 0.1196], ["N", 1.0, 0.3333, 0.1196], ["Ga", 0.1667, 0.6667, 0.1598], ["Ga", 0.3333, 1.0, 0.1598], ["Ga", 0.1667, 0.1667, 0.1598], ["Ga", 0.3333, 0.5, 0.1598], ["Ga", 0.5, 0.8333, 0.1598], ["Ga", 0.5, 0.3333, 0.1598], ["Ga", 0.6667, 0.6667, 0.1598], ["Ga", 0.8333, 1.0, 0.1598], ["Ga", 0.6667, 0.1667, 0.1598], ["Ga", 0.8333, 0.5, 0.1598], ["Ga", 0.0, 0.8333, 0.1598], ["Ga", 1.0, 0.3333, 0.1598], ["N", 0.0, 0.5, 0.1729], ["N", 0.1667, 0.8333, 0.1729], ["N", 0.0, 0.0, 0.1729], ["N", 0.1667, 0.3333, 0.1729], ["N", 0.3333, 0.6667, 0.1729], ["N", 0.3333, 0.1667, 0.1729], ["N", 0.5, 0.5, 0.1729], ["N", 0.6667, 0.8333, 0.1729], ["N", 0.5, 0.0, 0.1729], ["N", 0.6667, 0.3333, 0.1729], ["N", 0.8333, 0.6667, 0.1729], ["N", 0.8333, 0.1667, 0.1729], ["Ga", 0.0, 0.5, 0.213], ["Ga", 0.1667, 0.8333, 0.213], ["Ga", 0.0, 0.0, 0.213], ["Ga", 0.1667, 0.3333, 0.213], ["Ga", 0.3333, 0.6667, 0.213], ["Ga", 0.3333, 0.1667, 0.213], ["Ga", 0.5, 0.5, 0.213], ["Ga", 0.6667, 0.8333, 0.213], ["Ga", 0.5, 0.0, 0.213], ["Ga", 0.6667, 0.3333, 0.213], ["Ga", 0.8333, 0.6667, 0.213], ["Ga", 0.8333, 0.1667, 0.213], ["N", 0.1667, 0.6667, 0.2262], ["N", 0.3333, 1.0, 0.2262], ["N", 0.1667, 0.1667, 0.2262], ["N", 0.3333, 0.5, 0.2262], ["N", 0.5, 0.8333, 0.2262], ["N", 0.5, 0.3333, 0.2262], ["N", 0.6667, 0.6667, 0.2262], ["N", 0.8333, 1.0, 0.2262], ["N", 0.6667, 0.1667, 0.2262], ["N", 0.8333, 0.5, 0.2262], ["N", 0.0, 0.8333, 0.2262], ["N", 1.0, 0.3333, 0.2262], ["H", 0.3333, 1.0, 0.2471], ["H", 0.1667, 0.1667, 0.2471], ["H", 0.3333, 0.5, 0.2471], ["H", 0.5, 0.8333, 0.2471], ["H", 0.6667, 0.6667, 0.2471], ["H", 0.6667, 0.1667, 0.2471], ["H", 0.8333, 0.5, 0.2471], ["H", 0.0, 0.8333, 0.2471], ["H", 1.0, 0.3333, 0.2471], ["O", 0.5772, 0.0562, 0.7201], ["N", 0.9852, 0.6365, 0.6617], ["O", 0.1646, 0.8509, 0.6127], ["O", 0.0318, 0.5055, 0.614], ["O", 0.9114, 0.8266, 0.9146], ["N", 0.6628, 0.3258, 0.96], ["Nb", 0.676, 0.6896, 0.6842], ["Nb", 0.6889, 0.5135, 0.9419], ["O", 0.1632, 0.9984, 0.6536], ["Nb", 0.3238, 0.9886, 0.64], ["O", 0.6878, 0.0374, 0.6629], ["N", 0.6588, 0.8095, 0.9584], ["Hf", 0.5191, 0.4554, 0.8837], ["O", 0.2713, 0.6779, 0.8587], ["N", 0.3642, 0.7048, 0.9592], ["N", 0.3135, 0.8312, 0.6554], ["O", 0.9369, 0.4737, 0.7111], ["Nb", 0.5107, 0.7023, 0.9311], ["O", 0.2455, 0.1063, 0.8162], ["Nb", 0.1405, 0.1617, 0.637], ["O", 0.3244, 0.1694, 0.6143], ["O", 0.7185, 0.2355, 0.87], ["O", 0.3147, 0.3158, 0.6587], ["Hf", 0.8769, 0.4486, 0.8783], ["O", 0.0592, 0.0228, 0.8734], ["Nb", 0.2393, 0.1088, 0.8539], ["O", 0.1654, 0.815, 0.9639], ["O", 0.967, 0.9946, 0.9627], ["O", 0.6489, 0.8565, 0.6101], ["O", 0.9648, 0.6511, 0.8701], ["Hf", 0.0309, 0.2067, 0.8849], ["O", 0.5038, 0.4901, 0.9611], ["O", 0.6496, 0.52, 0.662], ["O", 0.3483, 0.4044, 0.7805], ["O", 0.1934, 0.3454, 0.9644], ["O", 0.0293, 0.3794, 0.8613], ["O", 0.8485, 0.1034, 0.8602], ["O", 0.4864, 0.1586, 0.6541], ["O", 0.3832, 0.0096, 0.9153], ["O", 0.0738, 0.3983, 0.7523], ["Nb", 0.3346, 0.8403, 0.8783], ["Hf", 0.8013, 0.961, 0.6387], ["O", 0.2078, 0.4775, 0.8103], ["O", 0.8374, 0.4052, 0.8333], ["O", 0.5216, 0.9544, 0.8687], ["Nb", 0.4955, 0.1672, 0.937], ["O", 0.4349, 0.5264, 0.8583], ["Hf", 0.6962, 0.0531, 0.8912], ["O", 0.6649, 0.1511, 0.8198], ["O", 0.9369, 0.3305, 0.9078], ["O", 0.4313, 0.2457, 0.8625], ["O", 0.1487, 0.2887, 0.6119], ["O", 0.7036, 0.8575, 0.7083], ["Hf", 0.678, 0.191, 0.6373], ["Nb", 0.348, 0.2406, 0.785], ["O", 0.1401, 0.175, 0.7759], ["Nb", 0.8349, 0.9113, 0.9354], ["Nb", 0.843, 0.2333, 0.8325], ["O", 0.8302, 0.1815, 0.9632], ["Hf", 0.146, 0.6018, 0.6454], ["O", 0.4897, 0.9933, 0.6149], ["O", 0.4918, 0.4795, 0.6113], ["O", 0.5115, 0.3039, 0.8063], ["O", 0.9829, 0.9923, 0.6139], ["O", 0.1799, 0.2307, 0.9131], ["O", 0.3389, 0.599, 0.6549], ["Hf", 0.4657, 0.7975, 0.6357], ["O", 0.1152, 0.4567, 0.6769], ["O", 0.1754, 0.7736, 0.9091], ["O", 0.4587, 0.0034, 0.9632], ["O", 0.9606, 0.2401, 0.8035], ["O", 0.4112, 0.196, 0.7525], ["N", 0.2399, 0.9377, 0.8633], ["O", 0.8518, 0.686, 0.6109], ["O", 0.4775, 0.313, 0.9171], ["N", 0.813, 0.6511, 0.9626], ["O", 0.9781, 0.4722, 0.9629], ["Hf", 0.9856, 0.7928, 0.6384], ["O", 0.6477, 0.3577, 0.7081], ["O", 0.6513, 0.8558, 0.9079], ["O", 0.8033, 0.466, 0.9159], ["O", 0.3486, 0.19, 0.9608], ["O", 0.8038, 0.1422, 0.6147], ["Nb", 0.0241, 0.3628, 0.7144], ["O", 0.6393, 0.3178, 0.6124], ["Nb", 0.3063, 0.4564, 0.6808], ["Nb", 0.3097, 0.3353, 0.9395], ["O", 0.6549, 0.1566, 0.9211], ["O", 0.7822, 0.3463, 0.6621], ["O", 0.6311, 0.6048, 0.9129], ["O", 0.719, 0.2899, 0.7594], ["O", 0.4013, 0.7748, 0.911], ["Nb", 0.7112, 0.0278, 0.7027], ["O", 0.8004, 0.6531, 0.7032], ["O", 0.2019, 0.3572, 0.7113], ["O", 0.9881, 0.1278, 0.6569], ["O", 0.4828, 0.5668, 0.6966], ["N", 0.884, 0.1774, 0.7111], ["Nb", 0.8453, 0.3283, 0.942], ["O", 0.1927, 0.2758, 0.8569], ["O", 0.317, 0.6813, 0.61], ["O", 0.6815, 0.4597, 0.865], ["O", 0.3739, 0.5009, 0.9169], ["Hf", 0.0506, 0.8285, 0.8883], ["Nb", 0.1328, 0.336, 0.7828], ["Nb", 0.8307, 0.5086, 0.6848], ["O", 0.613, 0.7816, 0.6578], ["Hf", 0.2432, 0.4859, 0.8492], ["O", 0.8787, 0.0711, 0.9125], ["Nb", 0.5874, 0.2294, 0.7357], ["Hf", 0.6133, 0.2923, 0.8393], ["O", 0.8523, 0.8321, 0.6603], ["Nb", 0.3099, 0.8306, 0.9427], ["Hf", 0.5107, 0.3616, 0.637]]}, "structure_after_r2scan": {"lattice_angstrom": [[9.567, 5.524, 0.0], [-9.567, 5.524, 0.0], [0.0, 0.0, 48.764]], "sites_fractional": [["Ga", 0.0031, 0.5003, 0.5773], ["Ga", 0.1671, 0.8336, 0.5748], ["Ga", 0.9999, 0.9979, 0.5746], ["Ga", 0.1658, 0.3309, 0.575], ["Ga", 0.3287, 0.6658, 0.5733], ["Ga", 0.3342, 0.1684, 0.5757], ["Ga", 0.4995, 0.5, 0.5749], ["Ga", 0.6655, 0.8343, 0.5732], ["Ga", 0.5003, 0.9987, 0.5754], ["Ga", 0.6656, 0.334, 0.5742], ["Ga", 0.8342, 0.667, 0.575], ["Ga", 0.8337, 0.1646, 0.5763], ["N", 0.163, 0.6667, 0.5615], ["N", 0.3354, 0.0016, 0.5627], ["N", 0.1667, 0.1645, 0.562], ["N", 0.3314, 0.4987, 0.5624], ["N", 0.4978, 0.8332, 0.5613], ["N", 0.4992, 0.333, 0.5616], ["N", 0.6666, 0.667, 0.5621], ["N", 0.8352, 0.0009, 0.5619], ["N", 0.6672, 0.1657, 0.5628], ["N", 0.8353, 0.4989, 0.5629], ["N", 0.0016, 0.8343, 0.5616], ["N", 0.999, 0.3317, 0.563], ["Ga", 0.1654, 0.6665, 0.5219], ["Ga", 0.3337, 0.0004, 0.5224], ["Ga", 0.1669, 0.1662, 0.5221], ["Ga", 0.3331, 0.4995, 0.5221], ["Ga", 0.4996, 0.8337, 0.5216], ["Ga", 0.4996, 0.333, 0.5219], ["Ga", 0.6668, 0.6665, 0.5221], ["Ga", 0.8342, 0.0009, 0.522], ["Ga", 0.6669, 0.1663, 0.5224], ["Ga", 0.8344, 0.5001, 0.5226], ["Ga", 0.0004, 0.8337, 0.5219], ["Ga", 0.9997, 0.3333, 0.5227], ["N", 0.0, 0.5, 0.509], ["N", 0.1667, 0.8333, 0.509], ["N", 0.0, 0.0, 0.509], ["N", 0.1667, 0.3333, 0.509], ["N", 0.3333, 0.6667, 0.509], ["N", 0.3333, 0.1667, 0.509], ["N", 0.5, 0.5, 0.509], ["N", 0.6667, 0.8333, 0.509], ["N", 0.5, 0.0, 0.509], ["N", 0.6667, 0.3333, 0.509], ["N", 0.8333, 0.6667, 0.509], ["N", 0.8333, 0.1667, 0.509], ["Ga", 0.0, 0.5, 0.4689], ["Ga", 0.1667, 0.8333, 0.4689], ["Ga", 0.0, 0.0, 0.4689], ["Ga", 0.1667, 0.3333, 0.4689], ["Ga", 0.3333, 0.6667, 0.4689], ["Ga", 0.3333, 0.1667, 0.4689], ["Ga", 0.5, 0.5, 0.4689], ["Ga", 0.6667, 0.8333, 0.4689], ["Ga", 0.5, 0.0, 0.4689], ["Ga", 0.6667, 0.3333, 0.4689], ["Ga", 0.8333, 0.6667, 0.4689], ["Ga", 0.8333, 0.1667, 0.4689], ["N", 0.1667, 0.6667, 0.4557], ["N", 0.3333, 1.0, 0.4557], ["N", 0.1667, 0.1667, 0.4557], ["N", 0.3333, 0.5, 0.4557], ["N", 0.5, 0.8333, 0.4557], ["N", 0.5, 0.3333, 0.4557], ["N", 0.6667, 0.6667, 0.4557], ["N", 0.8333, 1.0, 0.4557], ["N", 0.6667, 0.1667, 0.4557], ["N", 0.8333, 0.5, 0.4557], ["N", 0.0, 0.8333, 0.4557], ["N", 1.0, 0.3333, 0.4557], ["Ga", 0.1667, 0.6667, 0.4156], ["Ga", 0.3333, 1.0, 0.4156], ["Ga", 0.1667, 0.1667, 0.4156], ["Ga", 0.3333, 0.5, 0.4156], ["Ga", 0.5, 0.8333, 0.4156], ["Ga", 0.5, 0.3333, 0.4156], ["Ga", 0.6667, 0.6667, 0.4156], ["Ga", 0.8333, 1.0, 0.4156], ["Ga", 0.6667, 0.1667, 0.4156], ["Ga", 0.8333, 0.5, 0.4156], ["Ga", 0.0, 0.8333, 0.4156], ["Ga", 1.0, 0.3333, 0.4156], ["N", 0.0, 0.5, 0.4025], ["N", 0.1667, 0.8333, 0.4025], ["N", 0.0, 0.0, 0.4025], ["N", 0.1667, 0.3333, 0.4025], ["N", 0.3333, 0.6667, 0.4025], ["N", 0.3333, 0.1667, 0.4025], ["N", 0.5, 0.5, 0.4025], ["N", 0.6667, 0.8333, 0.4025], ["N", 0.5, 0.0, 0.4025], ["N", 0.6667, 0.3333, 0.4025], ["N", 0.8333, 0.6667, 0.4025], ["N", 0.8333, 0.1667, 0.4025], ["Ga", 0.0, 0.5, 0.3623], ["Ga", 0.1667, 0.8333, 0.3623], ["Ga", 0.0, 0.0, 0.3623], ["Ga", 0.1667, 0.3333, 0.3623], ["Ga", 0.3333, 0.6667, 0.3623], ["Ga", 0.3333, 0.1667, 0.3623], ["Ga", 0.5, 0.5, 0.3623], ["Ga", 0.6667, 0.8333, 0.3623], ["Ga", 0.5, 0.0, 0.3623], ["Ga", 0.6667, 0.3333, 0.3623], ["Ga", 0.8333, 0.6667, 0.3623], ["Ga", 0.8333, 0.1667, 0.3623], ["N", 0.1667, 0.6667, 0.3492], ["N", 0.3333, 1.0, 0.3492], ["N", 0.1667, 0.1667, 0.3492], ["N", 0.3333, 0.5, 0.3492], ["N", 0.5, 0.8333, 0.3492], ["N", 0.5, 0.3333, 0.3492], ["N", 0.6667, 0.6667, 0.3492], ["N", 0.8333, 1.0, 0.3492], ["N", 0.6667, 0.1667, 0.3492], ["N", 0.8333, 0.5, 0.3492], ["N", 0.0, 0.8333, 0.3492], ["N", 1.0, 0.3333, 0.3492], ["H", 0.3333, 1.0, 0.3283], ["H", 0.1667, 0.1667, 0.3283], ["H", 0.3333, 0.5, 0.3283], ["H", 0.5, 0.8333, 0.3283], ["H", 0.6667, 0.6667, 0.3283], ["H", 0.6667, 0.1667, 0.3283], ["H", 0.8333, 0.5, 0.3283], ["H", 0.0, 0.8333, 0.3283], ["H", 1.0, 0.3333, 0.3283], ["Ga", 0.0002, 0.5, 0.0008], ["Ga", 0.1645, 0.8318, 0.0017], ["Ga", 0.9968, 0.0003, 0.0002], ["Ga", 0.1689, 0.3365, 0.0021], ["Ga", 0.3379, 0.6711, 0.9977], ["Ga", 0.3341, 0.1683, 0.9998], ["Ga", 0.5033, 0.5015, 0.9998], ["Ga", 0.6657, 0.8301, 0.9978], ["Ga", 0.4986, 0.0015, 0.0011], ["Ga", 0.6684, 0.3349, 0.9995], ["Ga", 0.8339, 0.6672, 0.0006], ["Ga", 0.8334, 0.1664, 0.0008], ["N", 0.169, 0.6655, 0.0129], ["N", 0.3312, 0.0016, 0.0136], ["N", 0.1664, 0.1659, 0.0128], ["N", 0.3377, 0.5056, 0.0128], ["N", 0.5028, 0.8366, 0.0126], ["N", 0.5006, 0.3334, 0.0132], ["N", 0.6665, 0.6674, 0.0136], ["N", 0.8297, 0.9982, 0.013], ["N", 0.6661, 0.1672, 0.0133], ["N", 0.8343, 0.4999, 0.0139], ["N", 0.9999, 0.8354, 0.0133], ["N", 0.0012, 0.3332, 0.0137], ["Ga", 0.1676, 0.666, 0.053], ["Ga", 0.3332, 0.0007, 0.0534], ["Ga", 0.1667, 0.166, 0.0531], ["Ga", 0.335, 0.5021, 0.0529], ["Ga", 0.5008, 0.8334, 0.0526], ["Ga", 0.5004, 0.3337, 0.053], ["Ga", 0.6664, 0.667, 0.0531], ["Ga", 0.8319, 0.999, 0.0529], ["Ga", 0.6665, 0.167, 0.0532], ["Ga", 0.8331, 0.4998, 0.0533], ["Ga", 0.9996, 0.8335, 0.0533], ["Ga", 1.0, 0.3334, 0.0535], ["N", 0.0, 0.5, 0.0664], ["N", 0.1667, 0.8333, 0.0664], ["N", 0.0, 0.0, 0.0664], ["N", 0.1667, 0.3333, 0.0664], ["N", 0.3333, 0.6667, 0.0664], ["N", 0.3333, 0.1667, 0.0664], ["N", 0.5, 0.5, 0.0664], ["N", 0.6667, 0.8333, 0.0664], ["N", 0.5, 0.0, 0.0664], ["N", 0.6667, 0.3333, 0.0664], ["N", 0.8333, 0.6667, 0.0664], ["N", 0.8333, 0.1667, 0.0664], ["Ga", 0.0, 0.5, 0.1065], ["Ga", 0.1667, 0.8333, 0.1065], ["Ga", 0.0, 0.0, 0.1065], ["Ga", 0.1667, 0.3333, 0.1065], ["Ga", 0.3333, 0.6667, 0.1065], ["Ga", 0.3333, 0.1667, 0.1065], ["Ga", 0.5, 0.5, 0.1065], ["Ga", 0.6667, 0.8333, 0.1065], ["Ga", 0.5, 0.0, 0.1065], ["Ga", 0.6667, 0.3333, 0.1065], ["Ga", 0.8333, 0.6667, 0.1065], ["Ga", 0.8333, 0.1667, 0.1065], ["N", 0.1667, 0.6667, 0.1196], ["N", 0.3333, 1.0, 0.1196], ["N", 0.1667, 0.1667, 0.1196], ["N", 0.3333, 0.5, 0.1196], ["N", 0.5, 0.8333, 0.1196], ["N", 0.5, 0.3333, 0.1196], ["N", 0.6667, 0.6667, 0.1196], ["N", 0.8333, 1.0, 0.1196], ["N", 0.6667, 0.1667, 0.1196], ["N", 0.8333, 0.5, 0.1196], ["N", 0.0, 0.8333, 0.1196], ["N", 1.0, 0.3333, 0.1196], ["Ga", 0.1667, 0.6667, 0.1598], ["Ga", 0.3333, 1.0, 0.1598], ["Ga", 0.1667, 0.1667, 0.1598], ["Ga", 0.3333, 0.5, 0.1598], ["Ga", 0.5, 0.8333, 0.1598], ["Ga", 0.5, 0.3333, 0.1598], ["Ga", 0.6667, 0.6667, 0.1598], ["Ga", 0.8333, 1.0, 0.1598], ["Ga", 0.6667, 0.1667, 0.1598], ["Ga", 0.8333, 0.5, 0.1598], ["Ga", 0.0, 0.8333, 0.1598], ["Ga", 1.0, 0.3333, 0.1598], ["N", 0.0, 0.5, 0.1729], ["N", 0.1667, 0.8333, 0.1729], ["N", 0.0, 0.0, 0.1729], ["N", 0.1667, 0.3333, 0.1729], ["N", 0.3333, 0.6667, 0.1729], ["N", 0.3333, 0.1667, 0.1729], ["N", 0.5, 0.5, 0.1729], ["N", 0.6667, 0.8333, 0.1729], ["N", 0.5, 0.0, 0.1729], ["N", 0.6667, 0.3333, 0.1729], ["N", 0.8333, 0.6667, 0.1729], ["N", 0.8333, 0.1667, 0.1729], ["Ga", 0.0, 0.5, 0.213], ["Ga", 0.1667, 0.8333, 0.213], ["Ga", 0.0, 0.0, 0.213], ["Ga", 0.1667, 0.3333, 0.213], ["Ga", 0.3333, 0.6667, 0.213], ["Ga", 0.3333, 0.1667, 0.213], ["Ga", 0.5, 0.5, 0.213], ["Ga", 0.6667, 0.8333, 0.213], ["Ga", 0.5, 0.0, 0.213], ["Ga", 0.6667, 0.3333, 0.213], ["Ga", 0.8333, 0.6667, 0.213], ["Ga", 0.8333, 0.1667, 0.213], ["N", 0.1667, 0.6667, 0.2262], ["N", 0.3333, 1.0, 0.2262], ["N", 0.1667, 0.1667, 0.2262], ["N", 0.3333, 0.5, 0.2262], ["N", 0.5, 0.8333, 0.2262], ["N", 0.5, 0.3333, 0.2262], ["N", 0.6667, 0.6667, 0.2262], ["N", 0.8333, 1.0, 0.2262], ["N", 0.6667, 0.1667, 0.2262], ["N", 0.8333, 0.5, 0.2262], ["N", 0.0, 0.8333, 0.2262], ["N", 1.0, 0.3333, 0.2262], ["H", 0.3333, 1.0, 0.2471], ["H", 0.1667, 0.1667, 0.2471], ["H", 0.3333, 0.5, 0.2471], ["H", 0.5, 0.8333, 0.2471], ["H", 0.6667, 0.6667, 0.2471], ["H", 0.6667, 0.1667, 0.2471], ["H", 0.8333, 0.5, 0.2471], ["H", 0.0, 0.8333, 0.2471], ["H", 1.0, 0.3333, 0.2471], ["O", 0.5936, 0.0614, 0.7208], ["N", 0.9996, 0.6423, 0.6617], ["O", 0.1729, 0.8492, 0.613], ["O", 0.0381, 0.5045, 0.614], ["O", 0.9145, 0.8336, 0.9148], ["N", 0.6662, 0.327, 0.9601], ["Nb", 0.6932, 0.7014, 0.6849], ["Nb", 0.6924, 0.5168, 0.9413], ["O", 0.1734, 0.0014, 0.6535], ["Nb", 0.3359, 0.9921, 0.6402], ["O", 0.7041, 0.0462, 0.6635], ["N", 0.6601, 0.8113, 0.9586], ["Hf", 0.5209, 0.4625, 0.8838], ["O", 0.2696, 0.686, 0.8581], ["N", 0.3667, 0.7093, 0.9589], ["N", 0.3277, 0.8382, 0.6562], ["O", 0.9486, 0.4778, 0.7102], ["Nb", 0.5105, 0.7085, 0.9311], ["O", 0.2559, 0.1203, 0.8156], ["Nb", 0.1546, 0.166, 0.6371], ["O", 0.3315, 0.17, 0.6141], ["O", 0.7237, 0.2458, 0.8701], ["O", 0.328, 0.3191, 0.659], ["Hf", 0.8813, 0.4579, 0.8781], ["O", 0.0611, 0.0321, 0.8725], ["Nb", 0.2429, 0.1196, 0.8533], ["O", 0.171, 0.8203, 0.9641], ["O", 0.9643, 0.9956, 0.9629], ["O", 0.6591, 0.8598, 0.6104], ["O", 0.9672, 0.6606, 0.8703], ["Hf", 0.0344, 0.2152, 0.8848], ["O", 0.507, 0.4887, 0.9615], ["O", 0.6647, 0.5254, 0.662], ["O", 0.3582, 0.414, 0.7785], ["O", 0.2002, 0.3456, 0.9648], ["O", 0.0327, 0.3901, 0.8606], ["O", 0.8534, 0.1148, 0.8596], ["O", 0.4973, 0.1625, 0.6542], ["O", 0.3944, 0.0139, 0.915], ["O", 0.0869, 0.4103, 0.7512], ["Nb", 0.3366, 0.8483, 0.8781], ["Hf", 0.8141, 0.967, 0.6386], ["O", 0.2232, 0.4874, 0.8097], ["O", 0.8413, 0.4166, 0.8334], ["O", 0.5236, 0.9599, 0.8689], ["Nb", 0.5021, 0.1719, 0.9374], ["O", 0.4389, 0.5403, 0.8595], ["Hf", 0.7002, 0.0624, 0.8905], ["O", 0.6707, 0.1621, 0.8199], ["O", 0.945, 0.3358, 0.9076], ["O", 0.435, 0.2574, 0.8619], ["O", 0.1597, 0.2928, 0.6122], ["O", 0.72, 0.8609, 0.7089], ["Hf", 0.6894, 0.1948, 0.6375], ["Nb", 0.3588, 0.2517, 0.7841], ["O", 0.1475, 0.1854, 0.7761], ["Nb", 0.8354, 0.9173, 0.9351], ["Nb", 0.8503, 0.2466, 0.832], ["O", 0.8343, 0.185, 0.9632], ["Hf", 0.1566, 0.6037, 0.6447], ["O", 0.4986, 0.9957, 0.6149], ["O", 0.5023, 0.4836, 0.6119], ["O", 0.5198, 0.3196, 0.806], ["O", 0.9926, 0.9943, 0.6138], ["O", 0.1831, 0.234, 0.913], ["O", 0.3532, 0.6075, 0.6554], ["Hf", 0.4768, 0.801, 0.6359], ["O", 0.1287, 0.4588, 0.676], ["O", 0.1768, 0.7881, 0.909], ["O", 0.4628, 0.0081, 0.9633], ["O", 0.9704, 0.2566, 0.8032], ["O", 0.4254, 0.2032, 0.7525], ["N", 0.2459, 0.952, 0.8637], ["O", 0.8588, 0.6863, 0.6114], ["O", 0.4825, 0.3172, 0.9173], ["N", 0.8134, 0.6485, 0.963], ["O", 0.9811, 0.4743, 0.9632], ["Hf", 0.9963, 0.7958, 0.6382], ["O", 0.6628, 0.3639, 0.7079], ["O", 0.6485, 0.8635, 0.9086], ["O", 0.8107, 0.4694, 0.9164], ["O", 0.3515, 0.19, 0.9608], ["O", 0.8143, 0.1454, 0.6146], ["Nb", 0.0382, 0.3703, 0.7135], ["O", 0.648, 0.3202, 0.6124], ["Nb", 0.3221, 0.4633, 0.6807], ["Nb", 0.3148, 0.3361, 0.9394], ["O", 0.6633, 0.1638, 0.9212], ["O", 0.7929, 0.3517, 0.6614], ["O", 0.6377, 0.6105, 0.9128], ["O", 0.7278, 0.2972, 0.7597], ["O", 0.394, 0.7726, 0.9104], ["Nb", 0.7249, 0.0317, 0.7032], ["O", 0.8153, 0.6594, 0.7033], ["O", 0.2197, 0.3692, 0.7114], ["O", 0.0016, 0.1303, 0.657], ["O", 0.4987, 0.5745, 0.6964], ["N", 0.8973, 0.1828, 0.7114], ["Nb", 0.8514, 0.332, 0.9416], ["O", 0.1988, 0.2881, 0.8574], ["O", 0.3244, 0.6835, 0.6105], ["O", 0.6855, 0.4672, 0.8657], ["O", 0.38, 0.5046, 0.9175], ["Hf", 0.0519, 0.8398, 0.8874], ["Nb", 0.1423, 0.3466, 0.7822], ["Nb", 0.8416, 0.5143, 0.6843], ["O", 0.6263, 0.7906, 0.6583], ["Hf", 0.2483, 0.4968, 0.8488], ["O", 0.8803, 0.0756, 0.9117], ["Nb", 0.5992, 0.2345, 0.7354], ["Hf", 0.6188, 0.3035, 0.8391], ["O", 0.8643, 0.8369, 0.6604], ["Nb", 0.3122, 0.8373, 0.942], ["Hf", 0.5254, 0.3685, 0.6375]]}, "definitions": "The barrier for holes is the channel's valence edge less the insulator's, and that for electrons is the insulator's conduction edge less the channel's. By our own rule, the glass's valence edge passes over one filled level for every 20 anions, which in oxides usually puts it 0.2 to 0.7 eV under the highest, and with nitrogen can put it further. Its conduction edge passes over up to as many empty levels that are spread over fewer than ten atoms.", "run_times": ["r²SCAN and HSE06 on the channel's crystal (4 atoms): 11 s on 16 vCPUs (Intel Xeon).", "melt, quench and vibrations of the glass with PET-MAD, 6 runs (102 atoms): 1,365 to 2,168 s each on 4 vCPUs (AMD EPYC, Intel Xeon).", "r²SCAN relaxation of the glass in the DFT code, 6 runs (102 atoms): 364 to 1,121 s each on 16 vCPUs (AMD EPYC, Intel Xeon).", "levels of the glass in the DFT code, once with HSE06 and twice with dielectric-dependent PBE0, 6 runs (102 atoms): 673 to 873 s each on 16 vCPUs (Intel Xeon).", "melt and quench of the insulator on the channel with PET-MAD, 10 runs (282 atoms): 550 to 1,756 s each on 16 vCPUs (AMD EPYC, Intel Xeon).", "r²SCAN relaxation of the stack in the DFT code, 10 runs (372 atoms): 500 to 2,485 s each on 16 vCPUs (AMD EPYC, Intel Xeon)."]}